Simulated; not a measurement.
{"formula": "CaMnN2", "space_group": "Pnma", "property": "Bader charges", "method": {"name": "r²SCAN, with Bader's analysis of the density", "program": "our DFT code", "known_error": "In our tests on over 100 crystals, our DFT code's and VASP's mean charges of an element differed by 0.01 e in the median, and by about 0.3 e at most, in perchlorates, where our DFT code's match a calculation with all the electrons."}, "notes": ["Sites are numbered by element in the order of the structure's list, and are given only where an element's atoms differ by 0.05 e or more.", "A Bader charge is not an oxidation state: in a salt it's usually smaller, and in an alloy it also counts how the atoms share the space.", "Our own script averages the atoms' charges, and gives any maximum of the density on a bond between two like atoms of a non-metal or metalloid to those atoms.", "Electrons between the atoms, as in an electride, count as an atom's unless the density has a maximum there.", "The remaining notes are on the crystal's structure and ground state.", "r²SCAN can give a metal moments that are too large, or that the real one lacks, and can choose the wrong order."], "caution": "The crystal's structure or ground state is in some doubt; see the notes after the results.", "structure": {"cell": {"a": 5.586, "b": 3.202, "c": 11.373}, "sites": [["Ca", "4c", 0.0604, 0.25, 0.1605], ["Mn", "4c", 0.38, 0.25, 0.9401], ["N", "4c", 0.2133, 0.25, 0.5182], ["N", "4c", 0.2693, 0.25, 0.8025]], "relaxed_in": "r²SCAN", "starting_structure": "a calculated one from the Alexandria database"}, "values": {"mean_charges_e": {"Ca": 1.5, "Mn": 1.35, "N": -1.42}, "charges_of_unlike_sites_e": {"N1": -1.45, "N2": -1.39}, "mean_basin_volumes_Å3": {"Ca": 12.1, "Mn": 9.4, "N": 14.7}}, "ground_state": {"method": "r²SCAN", "program": "our DFT code", "energy_above_hull_meV_per_atom": 104, "magnetic_order": "antiferromagnetic"}, "notes_on_the_results": {"notes": ["The remaining notes are on the crystal's structure and ground state.", "Another structure of this formula, one built by analogy with a form of MgMnN₂, in space group R-3m, lies 86 meV per atom below the crystal.", "Without a U, r²SCAN may turn an insulating nitride with moments into a metal: in our tests HSE06 opened a gap of over 0.3 eV in 12 of 40 such metals."]}, "run_times": {"this_property": ["Our DFT code, r²SCAN single point with Bader charges (16 atoms, 462 k-points, spin-polarised): 70 s on 16 vCPUs (AMD EPYC)."]}}